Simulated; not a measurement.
{"formula": "NaPrO2", "space_group": "I4_1/amd", "property": "point defect", "of": {"defect": "Na vacancy"}, "method": {"name": "HSE06 supercell at one k-point, with the atoms held where r²SCAN left them after a search in PBEsol, and corrected for its size", "program": "VASP 6.6.1, with our DFT code for the band gap and the permittivities, and pydefect 0.10.1 for the correction", "known_error": "This sort of defect wasn't checked systematically, but donors' levels deeper than 0.1 eV were 0.3 eV from measured ones on average, and anion vacancies' 0.5 eV; it binds localised holes less deeply than our study in r²SCAN, by up to 2 eV in the widest gaps."}, "notes": ["Charges from +1 to −1 were calculated, in a supercell of 64 atoms whose images lie 9.6 Å apart. There, at one mean-value k-point, away from Γ, VASP relaxed nine defect structures with PBEsol, and then, with r²SCAN, the best at each charge that the defect held. A relaxation stops, often at its first step in the second functional, once it is predicted to gain under 4 meV more in the first or 8 meV in the second, and that gain is counted. One that runs out of steps may have up to 50 meV left. The size correction (after Kumagai and Oba) uses a static permittivity of 14 to 27 by axis.", "A real Pr ion may take a hole itself, and turn tetravalent, so a state or level that has holes on other atoms may not be real.", "Only the nearest neighbours are listed, so longer bonds may be left out.", "The remaining notes are on the crystal's structure and ground state.", "Pr is calculated as trivalent, with its 4f electrons held in the core, so their moment and levels are left out. Its PAW file is pslibrary's, regenerated with an added f projector that was set by agreement with VASP.", "Pr's filled 4f level can really lie above the anions' bands, and narrow the gap greatly.", "The gap in r²SCAN is usually too narrow, unless a real 4f level lies inside it."], "caution": "Some of these results are doubtful; see the notes after them.", "structure": {"origin_choice": 2, "cell": {"a": 4.784, "c": 11.135}, "sites": [["Na", "4a", 0, 0.75, 0.125], ["Pr", "4b", 0, 0.25, 0.375], ["O", "8e", 0, 0.25, 0.156]], "relaxed_in": "r²SCAN", "starting_structure": "a calculated one from the Materials Project"}, "values": {"host_band_gap_eV": 4.74, "stable_charges": null, "transition_levels": [{"charges": "+1/-1", "above_valence_band_eV": null, "below_conduction_band_eV": null}]}, "ground_state": {"method": "r²SCAN", "program": "our DFT code", "energy_above_hull_meV_per_atom": 0, "magnetic_order_without_4f_moments": "none"}, "notes_on_the_results": {"notes": ["VASP then ran HSE06 on three of the defect's structures and on the perfect cell, with the atoms held. Those are the states that were stable in r²SCAN or might become so, and the hybrid hasn't tested any other charge. The valence-band top is the perfect cell's highest level, moved by r²SCAN's step from its k-point to the true top, and the gap of 4.7 eV is HSE06's by our DFT code. The 4f electrons of Pr are held in the core, so any band edge, level or trapping that they would bring is left out.", "As the Fermi level rises through the gap, the defect's charge seems to go from +1 to −1. (+1/−1) isn't settled: at a charge of 0, the study in r²SCAN, with self-interaction taken out, traps its hole, and the hybrid binds it less than that study does, and by under 0.6 eV if at all, on a structure from that study. Whatever that state's energy, the charges +1 and −1 cross 0.47 eV above the valence-band top and 4.27 eV below the conduction-band bottom, so the acceptor level is at least that deep. The charge of +1 may not be stable at all, since the state at a charge of 0 may lie lower.", "Counting from the valence-band top, the study from r²SCAN's energies, in the same gap, has (0/−1) at 0.69 eV. That study's energy at a charge of 0 isn't plain r²SCAN's, whose self-interaction tends to spread a carrier. The trapped hole's energy is taken from its orbital, as calculated in the same structure without that carrier.", "At a charge of −1, its 4 nearest O (at first 2.42 Å away) move about 0.15 Å outwards. At a charge of +1, one O atom nearby moves 2.8 Å, into the empty site, and then has 1 O at 1.50 Å.", "At a charge of +1, HSE06 leaves a force of 0.9 eV/Å, net of any in the perfect cell, on an atom, so that state might gain up to some tenths of an eV by relaxing. With self-interaction taken out, the study in r²SCAN traps a hole 0.69 eV from the valence-band top, at a charge of 0. Methods can differ by half an eV or more on such a carrier, even on one structure.", "These further numbers aren't settled. A state at a charge of 0 isn't counted, since a carrier is bound less than in r²SCAN with its self-interaction taken out. If it is counted, then by HSE06's own states, at +1, 0 and −1, the metastable (0/−1) lies 0.25 eV above the valence-band top. The energy of so spread a hole depends on the cell. At its one k-point, the perfect crystal's highest filled level lies 0.23 eV below the valence-band top, and the hole gains up to 0.13 eV by exchange with itself.", "No starting structure put a second hole into the first one's distortion, so a state with two may lie lower than any here, which would deepen its level or add one.", "HSE06 often makes so wide a gap too narrow, by a few tenths of an eV or, in the widest, by over 2 eV, so levels may lie further from one edge or both than is given, and one just inside the true gap may be missed.", "The remaining notes are on the crystal's structure and ground state.", "Learned potentials relaxed some other structures of this formula and put them higher, and DFT didn't calculate them, so one may still be lower."]}, "run_times": {"this_property": ["Our DFT code, r²SCAN single point (8 atoms, 75 k-points): 6 s on 4 vCPUs (Intel Xeon).", "Our DFT code, HSE06 single point with band energies (8 atoms, 75 k-points, bands at 2 k-points): 24 s on 16 vCPUs (AMD EPYC).", "Our DFT code, r²SCAN single point with band energies (8 atoms, 147 k-points, bands at 4 k-points): 8 s on 4 vCPUs (Intel Xeon).", "Our DFT code, r²SCAN DFPT Γ-point phonons, permittivity and Born charges with their ground state (8 atoms, 75 k-points, 144-point k-mesh for the field's response in a reduced basis, 384-point k-mesh for the sum of the electric susceptibility): 3.3 min on 4 vCPUs (AMD EPYC).", "pydefect, finite-size charge corrections, 13 runs: 2 to 3 s each on 4 vCPUs, summing to 32 s.", "Its runs, timed or not, include those on the perfect crystal, and the semilocal search for the defect's structures."]}}